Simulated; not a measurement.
{"fragment": "HF", "formula": "HF", "covered_by": "F*, 14 in the cell, or 12.8 a nm²", "face": "Ir(211)", "about": "Part of a network of reactions for the thermal atomic layer deposition of Ir on itself. The slab was cut from the crystal at rev-vdW-DF2's lattice (a = 3.859 Å), and is 8.5 Å thick, with its lowest 50% of atoms held. It has (111) terraces three atoms wide, between (100) steps. In rev-vdW-DF2's tests of this slab with Cl, CO and an adatom, a finer k-mesh than the energies' moved an energy of adsorption by up to 0.008 eV (0.4%), a wider cell (where the site was the same) by 0.009 eV (0.5%), and more held layers by 0.02 eV (1.2%), where the percentages are of those energies' mean size.", "method": "Plane-wave PAW DFT in our DFT code. rev-vdW-DF2 made the structures and vibrations, from starts that learned potentials proposed, and r²SCAN+rVV10, optB88-vdW and RPBE are single points on those structures. optB88-vdW is close kin to rev-vdW-DF2, so their agreement shows little. RPBE has no dispersion, so it binds large fragments too weakly, to the slab and to each other. A star marks what is adsorbed. Energies are electronic, with no zero-point energy unless they say so. PET-MAD ran with D3 dispersion. The slab is Ir72, with its lowest 36 atoms held, in a cell of 1.09 nm² by 25 Å, with a dipole correction. Its k-mesh is 2×2 shifted for structures and 3×3 shifted for energies, which are extrapolated from a Gaussian smearing of 0.2 eV. Each energy had a search for lower electronic states. rev-vdW-DF2's also tested for a magnet, and the other methods have spin only where it found one. In a bond or a structure the slab's atoms are marked (s) and the layer's (l), and z is from the slab's highest atom under the layer alone. Atoms count as bonded within 1.22 times the sum of their covalent radii plus 0.1 Å, and hollows of different stacking aren't told apart. Wavenumbers are with the slab held still, so by the reduced mass the stretch of a bond to one of its atoms is too low, by up to about half where that atom is much the lighter. The layer is held still too, so the stretch of a heavy atom's bond to one of its light atoms can be several times too low. The layer's copies are spectators, and whatever the equation names is added to them. Every structure has that same count, which stay whole on the slab but are arranged anew, and its energy is taken against the layer alone, as its own search arranged it, which needn't be the lowest way. What is added can squeeze the spectators into the rest of a small cell, which can cost more than on a wide face at this coverage. Only a metal atom that is added, bare or in a complex, may bond to spectators, and not if one of its ligands is their like. Any other bond to one counts as another species, and so as another step. Whether such a layer would form, or last at a process's temperature, isn't tested here.", "the_layer_alone_in_rev-vdW-DF2": {"copies_by_their_bonds": {"F to 2 Ir": 8, "F to 1 Ir": 6}}, "known_errors": ["Against 9 binding energies of H, O and small molecules on Ru, Rh and Ir, derived from measurements, the mean absolute error was 0.33 eV (29% of the mean size) in rev-vdW-DF2, 0.49 (43%) in r²SCAN+rVV10, 0.33 (29%) in optB88-vdW and 0.29 (25%) in RPBE. In rev-vdW-DF2, all of them were too strong. RPBE's error is mostly that of NH₃ and two alkanes, which it binds too weakly or not at all. In rev-vdW-DF2, 7 differences between them of over 0.2 eV (0.61 on average) were 25% off, and 100% had the right sign. So rev-vdW-DF2 missed our pass mark (0.2 eV and 25%, with differences under 50% off and 85% right in sign). Trends between faces are barely tested. No measured case had a halogen, a precursor or a large ligand, or was on Mo or a compound.", "That check is of clean faces. Among spectators only two values were checked, water's binding among O on Ru and CO's barrier to burning among O on Rh (with 0.44 of a layer, against the measured 0.5), and the mean absolute error was 0.18 eV (20% of the mean size) in rev-vdW-DF2, 0.33 (37%) in r²SCAN+rVV10, 0.18 (21%) in optB88-vdW and 0.27 (30%) in RPBE. These are too few for a pass.", "A lower arrangement may exist. A fragment that is no step's reactant has seldom had such a start.", "Of 161 random states and tops on covered faces, a search twice as long from another seed found one lower by over 0.1 eV for 29 (18%), by 1.12 eV at most, and only a higher one for 25. It found one for 1 of the 2 that had none.", "In 14 random cases with no spin in the narrower cells, VASP's r²SCAN+rVV10 gave the saddles' heights over their two ends within 0.008 eV of this program's on average (1.0% of their mean size), and 0.04 eV at worst."], "search": "The learned potential PET-MAD relaxed 56 starts, and then 32 changes to the lowest. Some were set aside, as it bonded to a spectator (17 starts). Another learned potential relaxed the lowest again. DFT relaxed 6 of the proposed structures.", "reaction": "HF(g) → HF*", "its_energy_eV": {"covered": {"rev-vdW-DF2": -0.34, "r²SCAN+rVV10": -0.63, "optB88-vdW": -0.33, "RPBE": 0.33, "range": "0.96 eV, 236% of their mean size (0.30 eV without RPBE)", "signs": "differ, but only by RPBE's"}, "clean": {"rev-vdW-DF2": -0.28, "r²SCAN+rVV10": -0.39, "optB88-vdW": -0.29, "RPBE": -0.02}}, "rise_from_the_clean_face_eV": {"rev-vdW-DF2": -0.07, "r²SCAN+rVV10": -0.24, "optB88-vdW": -0.04, "RPBE": 0.35, "range": "0.59 eV, 337% of their mean size (0.20 eV without RPBE)", "signs": "differ, but only by RPBE's"}, "in_rev-vdW-DF2": {"bonded": "F to 1 Ir", "bonded_on_the_clean_face": "no bond to the slab", "bonds_to_the_slab_Å": {"F1–Ir(s)": [2.17]}, "own_bonds_Å": {"F1–H2": 1.05}, "bader_charge_e": 0.08, "bader_charges_e": {"F1": -0.64, "H2": 0.72}, "work_function_eV": {"the_layer_alone": 7.7, "with_it": 7.6}, "wavenumbers_cm-1": "177 248 368 928 1207 1895", "to_the_nearest_spectators_Å": ["H2–F(l) 1.30", "F1–F(l) 2.61", "F1–F(l) 2.73"], "structure_Å": "F1 0.00 0.00 1.27; H2 0.23 0.93 1.69; Ir(s) 0.35 0.38 -0.84; F(l) 0.66 2.15 1.86; F(l) -2.38 -0.71 0.48; F(l) 1.89 -1.95 0.95"}, "notes": ["HF* is bound differently on the clean face (no bond to the slab), so the two faces' values are of unlike states."], "doubts": ["Some of these results are doubtful; see the notes after them."], "notes_on_the_results": {"doubts": ["In rev-vdW-DF2 2 of 6 starts of HF* didn't stay as they were. The lowest of those bonded to a spectator, or changed or pushed off one, 0.01 eV below the given state, which may be short-lived."]}, "run_times": ["a search for a fragment's layers with the learned potential PET-MAD (98 atoms): 3,313 s on 16 vCPUs (AMD EPYC).", "anneals by molecular dynamics, and relaxations with a learned potential, and not DFT (86 atoms): 99 s on one shared H100.", "relaxations with a learned potential, and not DFT, 2 runs (86 to 88 atoms): 1 to 2 s each on one shared H100.", "rev-vdW-DF2 relaxation of a slab in our DFT code, 11 runs (86 to 88 atoms): 66 to 439 s each on 16 vCPUs (AMD EPYC, AMD EPYC 9755, Intel Xeon).", "rev-vdW-DF2 single point on a slab in our DFT code, with a search for lower electronic states, 4 runs (86 to 88 atoms): 36 to 967 s each on 16 vCPUs (AMD EPYC, Intel Xeon, Intel Xeon 6975P-C).", "a search for a fragment's poses with the learned potential PET-MAD (74 atoms): 125 s on 16 vCPUs (AMD EPYC).", "a search for a fragment's poses among spectators with the learned potential PET-MAD (88 atoms): 272 s on 16 vCPUs (AMD EPYC).", "r²SCAN+rVV10 single point on a slab in our DFT code, with a search for lower electronic states, 2 runs (86 to 88 atoms): 163 to 187 s each on 16 vCPUs (AMD EPYC).", "optB88-vdW single point on a slab in our DFT code, with a search for lower electronic states, 2 runs (86 to 88 atoms): 60 to 69 s each on 16 vCPUs (AMD EPYC).", "RPBE single point on a slab in our DFT code, with a search for lower electronic states, 2 runs (86 to 88 atoms): 53 to 96 s each on 16 vCPUs (AMD EPYC, Intel Xeon).", "rev-vdW-DF2 force constants of an adsorbate by finite differences in our DFT code (88 atoms): 235 s on 16 vCPUs (AMD EPYC)."]}